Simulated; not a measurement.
{"formula": "Ca4O(PO4)2", "space_group": "P2_1", "property": "orbital make-up of the electronic states", "method": {"name": "r²SCAN, with Löwdin's projections of the states", "program": "our DFT code", "known_error": "In our tests on 61 crystals, our DFT code and VASP agreed within 0.05 eV on a centre and 1 point on a share nine times in ten, but another choice of orbitals often changes a share by 10 to 60% of itself, and typically moves a centre by 0.1 eV, or by 0.3 for an early metal's d and 0.7 for a metal's p."}, "notes": ["Our DFT code projects the states on free atoms' orbitals, made orthogonal by Löwdin's method, and our own script averages over energy, so counts and shares are approximate.", "A shell's centre is the mean energy of the middle 80% of its filled states, over all its element's atoms, and its marks are the means around their 10% and 90% points. Its count includes its share of the bonds, so a formally empty shell has one too.", "What a shell has below the lowest energy that is counted, as in the 2s bands of N, O and F, is left out, so its count can be short.", "Energies are from the valence-band top, and states are counted down to −12 eV. A shell may have gaps between its marks, so its centre is a mean and needn't be a level. Weight in a distant band can pull a mark far out, and the centre too.", "The shares of the highest filled and the lowest empty state are means over any states that are degenerate with them. Those within 0.3 eV can differ, since a flatter band nearby can outweigh that state.", "The empty d shell of Ca is projected on for the shares, and not for the counts.", "The d shell of Ca is wide enough to take in part of the neighbours' states, so its weight in the filled states can be too high.", "The remaining notes are on the crystal's structure and ground state.", "The gap in r²SCAN is typically 20 to 30% too narrow, by our tests."], "caution": "Some of these results are doubtful; see the notes after them.", "structure": {"cell": {"a": 6.999, "b": 11.944, "c": 9.432, "beta": 90.85}, "sites": [["Ca", "2a", 0.0133, 0, 0.3628], ["Ca", "2a", 0.0324, 0.7748, 0.8935], ["Ca", "2a", 0.2301, 0.2348, 0.4683], ["Ca", "2a", 0.248, 0.5098, 0.0127], ["Ca", "2a", 0.2583, 0.0395, 0.7436], ["Ca", "2a", 0.2708, 0.7312, 0.2526], ["Ca", "2a", 0.4675, 0.2297, 0.1027], ["Ca", "2a", 0.4867, 0.9848, 0.4127], ["P", "2a", 0.2319, 0.3229, 0.7852], ["P", "2a", 0.239, 0.008, 0.0895], ["P", "2a", 0.2368, 0.4726, 0.3198], ["P", "2a", 0.2904, 0.7571, 0.6248], ["O", "2a", 0.0425, 0.2985, 0.7064], ["O", "2a", 0.0797, 0.5491, 0.2612], ["O", "2a", 0.0825, 0.958, 0.9929], ["O", "2a", 0.096, 0.6955, 0.6263], ["O", "2a", 0.1653, 0.1172, 0.1596], ["O", "2a", 0.2089, 0.4347, 0.4745], ["O", "2a", 0.2288, 0.2952, 0.9446], ["O", "2a", 0.2309, 0.0592, 0.5099], ["O", "2a", 0.2476, 0.3655, 0.227], ["O", "2a", 0.2645, 0.6932, 0.0156], ["O", "2a", 0.2705, 0.4509, 0.774], ["O", "2a", 0.2901, 0.9293, 0.2137], ["O", "2a", 0.2891, 0.8419, 0.75], ["O", "2a", 0.3276, 0.8143, 0.4835], ["O", "2a", 0.3851, 0.2528, 0.7113], ["O", "2a", 0.4137, 0.0373, -0.0014], ["O", "2a", 0.4218, 0.5406, 0.314], ["O", "2a", 0.4585, 0.6748, 0.6578]], "relaxed_in": "r²SCAN", "starting_structure": "a measured one from the Crystallography Open Database"}, "values": {"filled_shells": {"P 3p": {"electrons_per_atom": 1.0, "centre_eV": -5.34, "lower_mark_eV": -5.8, "upper_mark_eV": -3.9}, "O 2p": {"electrons_per_atom": 5.2, "centre_eV": -2.74, "lower_mark_eV": -5.9, "upper_mark_eV": -0.5}}, "shares_within_0.3_eV_of_the_valence_band_top_percent": {"O 2p": 87, "Ca 3d": 10, "the rest": 3}, "shares_within_0.3_eV_of_the_conduction_band_bottom_percent": {"Ca 3d": 18, "O 2p": 3, "the rest": 79}, "shares_of_the_highest_filled_state_percent": {"O 2p": 88, "Ca 3d": 9, "the rest": 3}, "shares_of_the_lowest_empty_state_percent": {"Ca 3d": 14, "O 2p": 1, "the rest": 84}}, "ground_state": {"method": "r²SCAN", "program": "our DFT code", "energy_above_hull_meV_per_atom": 0, "magnetic_order": "none"}, "notes_on_the_results": {"notes": ["The rest of the states lies in shells that aren't named, such as most elements' outer s, or in no orbital, as between the atoms. At the conduction-band bottom it is so large that the named shells are a poor description. Most metals' empty p shells aren't projected on, so their neighbours' counts and shares take in part of that weight."]}, "run_times": {"this_property": ["Our DFT code, r²SCAN single point with density of states, 2 runs (60 atoms, 36 k-points, 240-point k-mesh for the density of states): 6.9 to 7.7 min each on 16 vCPUs (AMD EPYC).", "Of these, the runs added for the analysis of the shells (methods run: r²SCAN) used 2.1 vCPU-hours.", "Of these, the runs added for the analysis of the band edges (methods run: r²SCAN) used 1.8 vCPU-hours.", "A calculation may also rest on runs that weren't added for it."]}}